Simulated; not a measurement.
{"property": "capture of carriers at a defect's level", "host": "α-Al₂O₃", "formula": "Al2O3", "space_group": "R-3c", "defect": "C on a site of O next to Zn on a site of Al", "symbol": "C_O–Zn_Al", "level": "(+3/+2)", "method": "Every value is calculated by DFT, and not measured, in our plane-wave PAW DFT code. Each is under its method's name: the screened hybrid HSE06; DD-r²SCAN, which is r²SCAN with a share of 1/ε∞ = 0.322 of unscreened exact exchange; the middle-range hybrid HISS; or plain r²SCAN, whose gap is too narrow. The cell has 190 sites, on r²SCAN's lattice, with one mean-value k-point and smooth cutoffs centred on 510 eV (HSE06 and HISS) and 540 eV (DD-r²SCAN and r²SCAN). Each charge's start came from a search of many sites, shapes and spins in r²SCAN and HSE06, on an earlier build. HSE06 relaxed those starts. To find two states that a downhill path joins, one charge's structure is then given the other charge and relaxed. Each method relaxed both states at those spins, and followed each along the line through the minima, with closed shells kept unpolarised. Lower electronic states were searched for at both minima's structures, and not at the other points. The points take a looser SCF tolerance than the default, which moved a test's energy by under 0.2 meV. Where the carrier leaves its orbital on the defect, the difference of the two curves is extended as a straight line. Levels have Kumagai and Oba's correction (Phys. Rev. B 89, 195205), and count from that method's own band edges. The ions beyond the cell are added, as a second vibration that a point charge displaces, to the relaxation energies, Huang–Rhys factors, light, barriers and cross-sections. Cross-sections follow Alkauskas, Yan and Van de Walle (Phys. Rev. B 90, 075202), on each method's anharmonic curves. All take HSE06's electron–phonon coupling with the bands within 26 meV of the edge, uncorrected for the cell's charge, and a point charge's Sommerfeld factor at HSE06's harmonic mean mass. That analysis is by our own code. There is no spin–orbit coupling, dispersion term, vibrational entropy or narrowing of the gap by vibrations.", "lab_check": {"result": "This kind missed most of the marks that were set before it was compared with measurements. Only its levels passed. The figures are HSE06's, mostly for Si, Ge and GaN, and no gate oxide or silicon nitride was checked.", "levels": "Passed in HSE06 and DD-r²SCAN, and missed in the other two. 55 of 57 were found, and missed by 0.13 eV on average (10% of the gap), and by up to 0.67. DD-r²SCAN's missed by 0.13, HISS's by 0.18 and r²SCAN's by 0.28. Differences within a host missed by 0.14 eV, which is 90% of their mean size, though those over 0.2 eV had the right sign in 93% of pairs. The only three in oxides (Ga₂O₃ and ZnO) were all about 0.4 eV too shallow (34 to 71% of their depth). HSE06's gaps of GaN and AlN are 8% too narrow, and the other hybrids' 5 to 16% too wide. Oxides' gaps may be further off.", "relaxation_energies": "Missed. 20 were too large by 0.17 eV on average (53% of the measured mean), as an offset and not a factor, and the other hybrids' were larger still. In GaN about 0.07 eV of that comes from how the measured ones are defined. Changes within a host were good to 28%, and those over 0.1 eV had the right sign in 96% of pairs. Ten phonon energies were 37% too low, largely as they leave out the ions beyond the cell.", "light": "Missed. All 16 energies were too low, by 0.45 eV on average (17%; DD-r²SCAN's missed by 12% and HISS's by 11%) and by up to 1.3 in ZnO, though changes over 0.2 eV within a host all had the right sign. Ten widths in GaN were within 11% on average, but their order was unreliable.", "cross_sections": "Missed badly. 30 of 44 got a value. The 16 that release under three times their relaxation energy were off by a median factor of 10, and by up to 10⁵. The other 14 were off by a median factor of about 6,000, and by up to 10¹⁰ or more, nearly all too low, as were all 7 at attractive centres.", "barriers": "Missed. The cross-sections' own had a value for only 11, which missed by 0.02 eV on average, or as much as their size. Of the 16 classical barriers on the curves, 8 were under 0.1 eV, and the rest were 0.12 to 2.3 eV. So a high barrier or a small cross-section here doesn't show that the real capture is slow."}, "known_error": "A random sample, of 69 levels of 25 defects, was repeated in HSE06 in a cell about twice as large, at one k-point. In gaps over 2 eV the levels moved by 0.3% of the gap on average, the relaxation energies by 1.5% of their mean and the barriers by 5% of theirs. In narrower gaps those were 1.3%, 7% and 27%, the last mostly in a few cases. Cross-sections typically moved under twofold, but at worst by over 10⁵ (in Ge). By the later, fuller set of those repeats, about one in nine distances between the minima, and one in seven Huang–Rhys factors, moved by 10% or more. Searching 26 crossings in all coordinates changed their barriers by about 20% of their mean, and lowered 5 by over 0.1 eV. In a small cell, VASP's HSE06 repeated 172 sums of the two relaxation energies to 0.3% of their mean in the wider gaps, and to 0.5% in the narrower. In one more it ended in another electronic state, and was 55% higher. A barrier that rests on an extended curve is rough. Searching 61 defects again, with three times the random moves, found a lower state at 7 of their 183 stable charges (4%).", "definitions": "Q is the mass-weighted distance along the straight line from the higher charge's minimum (x = 0) to the lower's (x = 1). A charge's relaxation energy is its energy at the other's structure above its own minimum. Its phonon energy is from the cell's curvature along Q about that minimum, and its Huang–Rhys factor counts the phonons in its relaxation. A barrier on the curves is the least classical energy at which the two states meet, with the carrier at its band's edge. Tunnelling or a crossing off the line can make a real activation energy far lower, and a repulsive centre's field adds to it. Marcus's is (released − λ)²/4λ, for the mean relaxation energy λ, where the two are within twofold. A capture is inverted if it releases more than the final charge's relaxation energy. Light's energies are vertical ones, between the level and that band's edge. They're given where they lie in the gap and both charges keep the carrier on the defect, and don't show that it glows. A width is at half height, for a Gaussian. It takes one vibration along the line for all those in the cell, and so is narrower than they would give wherever soft and stiff ones both take part. A cross-section is for direct capture by many phonons alone, into one final structure, and is the coefficient over √(3kT/m), with the density-of-states mass. It leaves out capture through excited or hydrogen-like states, other vibrations, Auger capture and light, so a real one can be far larger. The carrier is taken to be in its band, though many oxides trap holes by themselves. A host's atom between the sites, with an empty site beside it, has sometimes just swung aside by about 1 Å, with its bonds whole. A small v is a vacancy.", "notes_with_values_in_HSE06_unless_they_name_another_method": ["Some of these results are doubtful; see the notes after them."], "band_gap_eV": {"HSE06": 8.11, "DD-r²SCAN": 10.15, "HISS": 9.45, "r²SCAN": 7.15}, "level_above_valence_band_eV": {"HSE06": 3.39, "DD-r²SCAN": 4.46, "HISS": 4.09, "r²SCAN": 2.52}, "distance_between_the_minima_u½Å": {"HSE06": 2.32, "DD-r²SCAN": 2.38, "HISS": 2.39, "r²SCAN": 2.31}, "longest_move_of_an_atom_Å": {"HSE06": 0.2, "DD-r²SCAN": 0.21, "HISS": 0.21, "r²SCAN": 0.21}, "part_of_each_relaxation_energy_from_ions_beyond_the_cell_eV": 0.39, "states": [{"charge": 3, "net_spin_μB": 0, "structure_in_HSE06": "One C lies 0.80 Å from a 6-fold site of Al, with 3 O at 1.42 to 1.47 Å, 1 Zn at 1.98 Å and 1 Al at 2.24 Å. One Zn lies between the sites, with 5 O at 1.94 to 2.49 Å and 1 C at 1.98 Å. A 4-fold site of O is empty, 2.17 Å from the C and 1.59 Å from the Zn. Those two atoms are 1.98 Å apart.", "relaxation_energy_eV": {"HSE06": 1.42, "DD-r²SCAN": 1.54, "HISS": 1.55, "r²SCAN": 1.34}, "phonon_energy_meV": {"HSE06": 41, "DD-r²SCAN": 42, "HISS": 42, "r²SCAN": 39}, "Huang_Rhys_factor": {"HSE06": 29.0, "DD-r²SCAN": 31.0, "HISS": 31.0, "r²SCAN": 28.0}}, {"charge": 2, "net_spin_μB": 1, "structure_in_HSE06": "One C lies 0.85 Å from a 6-fold site of Al, with 3 O at 1.43 to 1.46 Å, 1 Zn at 1.95 Å and 1 Al at 2.21 Å. One Zn lies between the sites, with 1 C at 1.95 Å and 4 O at 1.99 to 2.41 Å. A 4-fold site of O is empty, 2.26 Å from the C and 1.39 Å from the Zn. Those two atoms are 1.95 Å apart.", "relaxation_energy_eV": {"HSE06": 1.51, "DD-r²SCAN": 1.62, "HISS": 1.64, "r²SCAN": 1.46}, "phonon_energy_meV": {"HSE06": 42, "DD-r²SCAN": 43, "HISS": 43, "r²SCAN": 41}, "Huang_Rhys_factor": {"HSE06": 30.0, "DD-r²SCAN": 32.0, "HISS": 32.0, "r²SCAN": 30.0}}], "electron_capture": {"reaction": "C_O–Zn_Al(+3) + e⁻ → C_O–Zn_Al(+2)", "centre": "attractive", "energy_released_eV": {"HSE06": 4.72, "DD-r²SCAN": 5.69, "HISS": 5.36, "r²SCAN": 4.63}, "barrier_rests_on_an_extended_curve_in": "HSE06, DD-r²SCAN, HISS and r²SCAN", "barrier_on_the_curves_eV": {"HSE06": 1.84, "DD-r²SCAN": "over 2.5", "HISS": 2.39, "r²SCAN": 1.81}, "Marcus's_barrier_eV": {"HSE06": 1.82, "DD-r²SCAN": "over 2.5", "HISS": 2.22, "r²SCAN": 1.86}, "emitted_light_eV": {"HSE06": 3.22, "DD-r²SCAN": 4.07, "HISS": 3.72, "r²SCAN": 3.17}, "its_width_at_0_K_eV": {"HSE06": 0.7, "DD-r²SCAN": 0.72, "HISS": 0.73, "r²SCAN": 0.69}, "absorbed_light_that_frees_the_carrier_eV": {"HSE06": 6.14, "DD-r²SCAN": 7.23, "HISS": 6.91, "r²SCAN": 5.97}, "doubts_on_the_cross_section": "In HSE06 the capture releases over three times its relaxation energy, where one vibration gives far too little, and other routes usually take over. An attractive centre often captures much faster through its hydrogen-like states.", "direct_multiphonon_cross_section_at_300_K_cm²": {"HSE06": "under 1e-24", "DD-r²SCAN": "under 1e-24", "HISS": "under 1e-24", "r²SCAN": "under 1e-24"}, "in_HSE06": {"coupling_eV_per_u½Å": 0.056, "coupling_taken_at": "C_O–Zn_Al(+2)", "Sommerfeld_factor_at_300_K": 30.0}}, "hole_capture": {"reaction": "C_O–Zn_Al(+2) + h⁺ → C_O–Zn_Al(+3)", "centre": "repulsive", "energy_released_eV": {"HSE06": 3.39, "DD-r²SCAN": 4.46, "HISS": 4.09, "r²SCAN": 2.52}, "barrier_on_the_curves_eV": {"HSE06": 0.82, "DD-r²SCAN": 1.76, "HISS": 1.27, "r²SCAN": 0.31}, "Marcus's_barrier_eV": {"HSE06": 0.63, "DD-r²SCAN": 1.31, "HISS": 0.97, "r²SCAN": 0.22}, "emitted_light_eV": {"HSE06": 1.97, "DD-r²SCAN": 2.92, "HISS": 2.53, "r²SCAN": 1.18}, "its_width_at_0_K_eV": {"HSE06": 0.67, "DD-r²SCAN": 0.69, "HISS": 0.7, "r²SCAN": 0.65}, "absorbed_light_that_frees_the_carrier_eV": {"HSE06": 4.89, "DD-r²SCAN": 6.08, "HISS": 5.72, "r²SCAN": 3.98}, "doubts_on_the_cross_section": "A point charge overstates the repulsion of so heavy or weakly screened a carrier.", "direct_multiphonon_cross_section_at_300_K_cm²": {"HSE06": "under 1e-24", "DD-r²SCAN": "under 1e-24", "HISS": "under 1e-24", "r²SCAN": 1.3e-24}, "in_HSE06": {"coupling_eV_per_u½Å": 0.0024, "coupling_taken_at": "C_O–Zn_Al(+3)", "Sommerfeld_factor_at_300_K": 5.9e-06}}, "agreement_between_methods": {"the_level_lies": {"in the gap's lower half": "HSE06, DD-r²SCAN, HISS and r²SCAN"}, "the_lower_barrier_on_the_curves_is": {"the hole's": "HSE06, DD-r²SCAN, HISS and r²SCAN"}, "the_electron's_capture_is": {"inverted": "HSE06, DD-r²SCAN, HISS and r²SCAN"}, "the_hole's_capture_is": {"inverted": "HSE06, DD-r²SCAN, HISS and r²SCAN"}, "range_of_λ_among_the_hybrids_as_percent_of_its_mean": 9}, "atoms_in_HSE06": {"orbital_that_takes_the_carrier": "By Löwdin's projections at x = 0.5 and one k-point, which can make like atoms differ, it has 21% on Al3 (mostly p), 15% on C1 (mostly p), 12% on Al2 (mostly p), 10% on Zn1 (mostly s) and 7% on Al1 (mostly p), and 2% on the half of the atoms that is furthest from the defect.", "bonds_and_near_distances_that_change_most_Å_from_+3_to_+2": ["Zn1–Al3 2.93 → 2.69", "Al7–O6 2.286 → 2.086", "O6–Zn1 2.199 → 2.373", "O7–Zn1 2.312 → 2.406", "Al6–O7 2.122 → 2.035", "Al5–O3 2.129 → 2.051", "Al3–O9 1.782 → 1.857"], "columns": "atom | place at x = 0, in Å from the defect's middle | move to x = 1, in Å | moments at x = 0 and 1, in μB | Bader charges likewise", "nearest_atoms": ["C1 | -0.20 0.40 1.20 | -0.03 0.07 0.06 | 0.00 0.12 | 1.14 1.12", "Zn1 | -0.24 0.50 -0.78 | 0.09 -0.16 0.09 | 0.00 0.20 | 1.13 0.62", "O1 | 1.06 0.56 1.83 | -0.01 0.04 0.05 | 0.00 0.01 | -1.45 -1.46", "O2 | -0.88 -0.67 1.85 | -0.02 0.03 0.04 | 0.00 0.01 | -1.46 -1.47", "O3 | -0.92 1.57 1.71 | -0.03 0.06 0.07 | 0.00 0.03 | -1.40 -1.42", "O4 | -2.15 0.72 -0.50 | 0.05 -0.01 -0.02 | 0.00 0.00 | -1.64 -1.64", "O5 | 0.74 2.15 -0.48 | -0.01 -0.04 -0.02 | 0.00 0.00 | -1.63 -1.64", "Al1 | -0.33 -2.29 0.99 | 0.02 0.06 -0.05 | 0.00 0.06 | 2.58 2.56", "Al2 | -0.32 -2.28 -1.84 | 0.03 0.06 0.02 | 0.00 0.10 | 2.57 2.54", "Al3 | 2.34 -0.76 -1.39 | -0.13 -0.03 0.05 | 0.00 0.15 | 2.56 2.48", "O6 | -1.06 -0.72 -2.41 | -0.09 -0.04 -0.13 | 0.00 0.04 | -1.67 -1.71", "Al4 | -0.29 0.59 3.42 | 0.00 0.00 0.03 | 0.00 0.00 | 2.58 2.58", "O7 | 1.33 0.48 -2.47 | 0.02 0.01 -0.10 | 0.00 0.05 | -1.69 -1.71", "O8 | -1.65 -2.08 -0.37 | -0.03 -0.01 -0.01 | 0.00 0.03 | -1.73 -1.75", "Al5 | -0.24 3.37 2.63 | -0.01 -0.01 0.00 | 0.00 0.00 | 2.59 2.59", "O9 | 3.61 -0.80 -2.64 | -0.04 0.01 0.04 | 0.00 0.00 | -1.73 -1.73", "Al6 | 2.11 -0.80 -3.97 | -0.01 0.01 0.02 | 0.00 0.00 | 2.59 2.59", "Al7 | -2.75 -0.77 -3.96 | 0.04 0.00 0.02 | 0.00 0.00 | 2.59 2.59"]}, "curves_in_HSE06": {"columns": "x | Q in u½Å | the cell's energy in eV above its own minimum, of C_O–Zn_Al(+3) | of C_O–Zn_Al(+2). Brackets mark a point that the curve leaves out, as one charge's electrons are changing their state there or before it, and a dash one that wasn't obtained.", "points": ["-1.55 | -3.58 | 2.603 | (6.505)", "-1.14 | -2.64 | 1.403 | (4.829)", "-0.75 | -1.74 | 0.604 | 3.316", "-0.37 | -0.85 | 0.143 | 2.053", "0.00 | 0.00 | 0.000 | 1.111", "0.25 | 0.58 | 0.065 | 0.628", "0.50 | 1.16 | 0.260 | 0.280", "0.75 | 1.74 | 0.581 | 0.070", "1.00 | 2.32 | 1.025 | 0.000", "1.35 | 3.13 | 1.855 | 0.140", "1.73 | 4.01 | 2.994 | 0.599", "2.12 | 4.91 | 4.428 | 1.398", "2.53 | 5.85 | 6.219 | 2.611"]}, "repeats": {"HSE06_in_80_sites_at_one_k_point": {"level_above_valence_band_eV": 3.32, "distance_u½Å": 2.28, "relaxation_energies_eV": [1.43, 1.51], "barriers_eV": {"electron": 1.86, "hole": 0.73}, "sum_of_that_cell's_own_two_relaxation_energies_at_those_structures_eV": {"HSE06 in our DFT code": 1.89, "HSE06 in VASP 6.6.1, at 600 eV": 1.895, "the RPA on HSE06's orbitals, in our DFT code, for which one k-point is rough, above all in a narrow gap": 1.96}}, "HSE06_in_380_sites_at_one_k_point": {"level_above_valence_band_eV": 3.38, "distance_u½Å": 2.42, "relaxation_energies_eV": [1.42, 1.51], "barriers_eV": {"electron": 1.89, "hole": 0.82}, "cross_sections_at_300_K_cm²": {"electron": "under 1e-24", "hole": "under 1e-24"}}}, "host_crystal": {"primitive_cell_Å": ["-4.7596 0.0000 0.0000", "2.3798 -4.1219 0.0000", "-2.3798 1.3740 4.3321"], "supercell_matrix": [[-2, -3, -1], [0, 2, -1], [3, 0, -1]], "nearest_image_Å": 12.7, "means_over_directions_in_r²SCAN": {"optical_permittivity": 3.1, "static_permittivity": 10.1, "mean_longitudinal_optical_phonon_meV": 108}, "masses_of_one_band_and_valley_in_HSE06": {"electron": {"density_of_states": 0.38, "harmonic_mean": 0.38}, "hole": {"density_of_states": 2.1, "harmonic_mean": 0.9}}}, "notes_on_the_results": {"notes_with_values_in_HSE06_unless_they_name_another_method": ["In C_O–Zn_Al(+3), Zn has left its site.", "The search for starts, in HSE06 or r²SCAN, met a state well under its own lowest C_O–Zn_Al(+3), at this charge or another, in which the host had rearranged further or another defect had formed. That state wasn't taken as a start.", "This C_O–Zn_Al(+2) lies 0.78 eV above the lowest that was found at that charge, and so is metastable. The level between the two charges' lowest states is at 2.61 eV from the valence band's edge.", "In C_O–Zn_Al(+2), Zn has left its site."]}, "run_times": ["HSE06 relaxation and search for lower electronic states in our DFT code, 4 runs (190 atoms): 19 to 31 s each on one H100.", "HSE06 in our DFT code: both charges' relaxations, the points of both curves, and the searches for lower electronic states, 3 runs (80 to 380 atoms): 90 to 423 s each on one H100.", "HSE06 relaxation of the perfect supercell, and band edges in the primitive cell, in our DFT code, 3 runs (80 to 380 atoms): 9 to 22 s each on one H200.", "HSE06 electron–phonon couplings with the band edges in our DFT code, 2 runs (190 to 380 atoms): 103 to 380 s each on one H100.", "DD-r²SCAN in our DFT code: both charges' relaxations, the points of both curves, and the searches for lower electronic states (190 atoms): 215 s on one H100.", "DD-r²SCAN relaxation of the perfect supercell, and band edges in the primitive cell, in our DFT code (190 atoms): 14 s on one H200.", "HISS in our DFT code: both charges' relaxations, the points of both curves, and the searches for lower electronic states (190 atoms): 239 s on one H100.", "HISS relaxation of the perfect supercell, and band edges in the primitive cell, in our DFT code (190 atoms): 28 s on one H200.", "r²SCAN in our DFT code: both charges' relaxations, the points of both curves, and the searches for lower electronic states (190 atoms): 730 s on 32 vCPUs (Intel Xeon 6975P-C).", "r²SCAN relaxation of the perfect supercell, and band edges in the primitive cell, in our DFT code (190 atoms): 12 s on 32 vCPUs (AMD EPYC).", "two points in the RPA on HSE06's orbitals in our DFT code, in the small cell, 2 runs (80 atoms): 74 to 133 s each on one H100."]}